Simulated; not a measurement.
{"film": "amorphous Ga–Zn oxide (Ga:Zn = 5:1)", "defect": "two H in an oxygen vacancy", "series": "Pairs of H in oxygen vacancies in amorphous Ga–Zn oxide (Ga:Zn = 5:1), from site to site", "method": "Plane-wave PAW DFT in our DFT code, at the one k-point (¼, ¼, ¼) and at the film's own fixed lattice. r²SCAN found the structures, with the middle of a smooth cutoff at 330 eV in the searches and then at 540 eV. HSE06, DD-PBE0 and HISS are single points at those structures, at 510 eV. DD-PBE0 has 1/ε∞ = 0.309 of exact exchange, by the film's calculated ε∞, and HISS is a double range-separated hybrid. An even number of electrons was relaxed without spin, and then tested for a lower magnetic state in r²SCAN, but in the hybrids only at saddles with a narrow gap. \"HSE06, relaxed\" is no single point, but has each structure converged again in HSE06. At each charge DFT relaxed starting structures about the site, and for a full shell that stayed there a learned potential proposed more. The lowest form at the site was taken, which needn't be the lowest in the cell. Where hops were searched, it then settled, step by step, into any lower minimum that it reaches with its electrons kept, either over less than 0.2 eV or, if that minimum is no hop away, by a way no higher than its lowest hop. Values are for the settled form unless they say otherwise. At charge 0 only forms with both H on metals were searched, and others may lie lower. At +2, which was searched less widely, the pair is H₂, or one H on metal with a hydroxyl near it. A formation energy has the Fermi level at the conduction edge, counts O from ½O₂ and H from ½H₂ at rest, and has Kumagai and Oba's correction for a charge's images. A level (q/q′) is the Fermi level at which those charges tie. Levels are counted from the same method's conduction edge in the perfect cell, with its atoms at rest, so a negative one is in the gap and a positive one in the band. That edge is at Γ, from a 2×2×2 mesh. Electrons that spread over more than a quarter of the atoms are the band's, and give no value. Atoms' shares and charges, lengths and harmonic wavenumbers are r²SCAN's. A free energy adds the ideal gas and three modes for each atom that comes or goes, and no other change in the film's vibrations or edges. To see whether the glass itself had relaxed, each full shell's form was undone, with any missing O put back in the best of up to 25 holes. A form one hop away wasn't, and may include such a gain. It's the end of one of the lowest few hops, and others may end lower. In, Ga and Zn count as bonded to O within 2.65, 2.35 and 2.5 Å, and to H within 2.45, 2.2 and 2.25. A bond to O is broken or made if it passes that by 0.15 Å on both sides. Coordinates are in Å from the O, the vacant site, the H or the middle of two H.", "film's_making": "The film is modelled by 8 cubic, periodic and stoichiometric cells of 174 atoms, with no surface and no hydrogen of their own. A learned potential cooled each from a melt, at 10 K/ps from 1,900 to 700 K, at no pressure. r²SCAN relaxed the cells to zero pressure, though a cube keeps a shear stress of about 1 GPa, and aged them: it put a vacancy (neutral, and +2) or a proton at each O, or a hydride beside each metal atom, relaxed, undid that and relaxed again, and kept any form that was over 0.04 eV lower with no O–O or metal–metal bond. A wider search can still find lower ones. A sputtered or ALD film isn't made so, and its structure may differ.", "known_errors": "At 34 sites r²SCAN's search was repeated with twice the effort and another seed. Of their 60 forms, 49 kept their energy within 0.05 eV. Seven came out lower, by up to 0.4 eV (about 30% of r²SCAN's gap), and four higher, by up to 0.75. Forms in five compositions were relaxed again in cells eight times as large, in r²SCAN at the lower cutoff and with no new search. Some bare vacancies then gave their electrons to the band, and fell by 0.4 to 1.5 eV (30% of r²SCAN's gap or more), so the small cell can hold forms that a film wouldn't. They were all three neutral ones whose filled level lay within 0.3 eV of the conduction edge, three of 13 from there to 0.7, and seven of nine at +1 within 0.6, but none of 13 deeper forms. With electrons kept at the defect, 39 levels moved by 0.05 eV (root mean square; 4% of that gap), and 81 formation energies by 0.06, but 20 others, in which more than five atoms move over 0.5 Å, by 0.18 (15%). At the same structures, 16 r²SCAN levels differed in VASP by 0.04 eV, and 40 formation energies by 0.07 (root mean squares; 3 and 5% of the gap). From each method's conduction edge, 29 levels lay on average 0.57 eV higher in r²SCAN than in the RPA with G₀W₀'s edge, and 0.40 higher in HSE06 (19 and 14% of G₀W₀'s gap). DD-PBE0's and HISS's differed from the RPA's by 2 and 5% of it (root mean squares), though their gaps are 17% wider.", "lab_check": "We found no measured thermodynamic level or formation energy of this defect in an amorphous film, so those and their trends with composition are unchecked. HSE06's gap of amorphous InGaZnO₄ is 21% under measured ones, and DD-PBE0's and HISS's are 8 to 9% over.", "cell": {"atoms": "Ga60 Zn12 O102", "side_Å": 12.78, "film's_density_g/cm³": 5.2}, "site": "cell 6, site 113 (Ga3), an O that was chosen at random, apart from its cell's others", "that_O_in_the_perfect_film": {"its_metals_(and_how_many_O_each_has)": "Ga at 1.83 Å (4 O), Ga at 1.84 Å (4 O), Ga at 1.92 Å (4 O)", "Bader_charge_e": -1.33, "electron's_potential_energy_over_the_mean_at_O_eV": -0.81, "atoms_within_3.5_Å_xyz": "O 0.00 0.00 0.00; Ga -1.78 -0.36 -0.16; Ga 0.64 1.73 0.12; Ga 1.02 -0.94 -1.33; O -0.22 -2.23 -1.61; O 2.54 -1.17 -0.34; O -0.49 2.67 -0.95; O -2.17 -1.76 0.94; O 1.42 0.44 -2.57; O 2.41 1.73 -0.25; O 0.62 2.31 1.87; O -2.51 -0.64 -1.82; O -3.07 0.89 0.27; O 0.00 -0.37 3.20; O 1.11 -2.61 1.57; Ga -0.77 -2.90 1.38; Ga 1.61 -1.20 2.71"}, "cell's_gap_eV": {"r²SCAN": 2.15, "HSE06": 3.37, "DD-PBE0": 4.68, "HISS": 4.33, "HSE06, relaxed": 3.42}, "calculated_static_permittivity_in_the_correction": 11.0, "charges": [{"charge": "+2", "starting_structures": "31, of which 1 went to another place or bonding", "hydrogen_is": "one H on metal and a hydroxyl", "hydrogen": [{"nearest_O_Å": 2.733, "its_metals": "Ga at 1.67 Å (3 O), Ga at 1.73 Å (3 O)", "other_H_Å": 3.503, "Bader_charge_e": -0.46}, {"nearest_O_Å": 1.005, "next_O_Å": 1.56, "between_those_O_Å": 2.55, "nearest_O's_metals": "Ga at 1.91 Å (4 O), Zn at 1.98 Å (4 O), Zn at 2.24 Å (5 O)", "other_H_Å": 3.503, "Bader_charge_e": 0.63}], "from_the_chosen_site_Å": 1.73, "film's_change": {"furthest_move": "Ga by 0.54 Å", "move_over_0.5_Å": "1 Ga", "bonds_broken": "1 Ga–O"}, "atoms_within_3.5_Å_xyz": "Ga -0.72 -0.75 1.18; O -1.29 -0.87 -0.55; H 0.85 -0.28 1.51; H -0.85 0.28 -1.51; O 0.46 2.16 0.35; Ga 1.59 1.28 1.44; O -0.66 0.90 -2.28; O -2.05 0.45 1.63; O 0.76 -2.57 -0.19; O 2.40 0.01 -1.32; Zn 0.76 2.11 -1.63; Ga 2.27 -1.63 -0.41; Ga -0.49 -2.24 -1.67; Ga -3.13 0.23 0.07; O -1.09 -2.15 2.26; O -2.85 1.86 -0.72; O 0.78 -1.60 -3.00", "H's_wavenumbers_cm⁻¹": [2908, 1655, 1200, 1129, 1028, 645], "formation_energy_eV": {"r²SCAN": 4.71, "HSE06": 5.11, "DD-PBE0": 6.26, "HISS": 6.19, "HSE06, relaxed": 5.14}, "of_which_the_images'_correction_in_r²SCAN_eV": 0.53, "to_add_for_a_free_energy_eV": {"for its O, against 0.2 bar of O₂": {"100 °C": -0.41}, "for its H, against 0.05 bar of H₂": {"100 °C": 0.77}, "note": "Those two gases can't be in equilibrium together. In H₂, water sets a far lower potential for O, which wasn't calculated."}}, {"charge": "+1", "starting_structures": "2, of which 1 trapped their charge elsewhere in the film and 1 gave electrons to the conduction band", "no_form": "r²SCAN found none here, and the hybrids weren't tried."}, {"charge": "0", "starting_structures": "39", "hydrogen_is": "two H on metals", "hydrogen": [{"nearest_O_Å": 2.43, "its_metals": "Ga at 1.55 Å (3 O), Ga at 2.17 Å (3 O)", "other_H_Å": 2.132, "Bader_charge_e": -0.43}, {"nearest_O_Å": 2.462, "its_metals": "Ga at 1.62 Å (3 O), Ga at 1.75 Å (4 O)", "other_H_Å": 2.132, "Bader_charge_e": -0.5}], "from_the_chosen_site_Å": 0.44, "film's_change": {"furthest_move": "Ga by 0.36 Å"}, "atoms_within_3.5_Å_xyz": "H -0.61 0.17 0.86; H 0.61 -0.17 -0.86; Ga 0.87 1.30 -0.25; Ga -1.60 -0.48 -0.15; O -0.31 2.31 -1.21; O 0.89 1.97 1.51; Ga 1.43 -1.31 -1.90; O -1.97 -2.10 0.65; O -2.14 -0.76 -1.91; O 0.04 -2.46 -1.81; O 2.66 1.50 -0.59; O 0.27 -0.67 3.02; O -3.05 0.61 0.10; O 2.78 -1.43 -0.63; Ga 0.20 1.16 3.02; Ga -0.55 -3.19 1.11; Ga 1.85 -1.51 2.48; O 1.33 -2.89 1.31; O 1.77 0.20 -3.00", "H's_wavenumbers_cm⁻¹": [1959, 1822, 1254, 724, 664, 511], "formation_energy_eV": {"r²SCAN": 5.13, "HSE06": 5.03, "DD-PBE0": 5.07, "HISS": 5.26, "HSE06, relaxed": 5.02}, "a_lower_form_one_hop_away": {"hop": "from two H on metals to one H on metal and a hydroxyl", "barrier_in_r²SCAN_eV": 1.45, "formation_energy_eV": {"r²SCAN": 4.29, "HSE06": 4.12, "DD-PBE0": 4.19, "HISS": 4.41, "HSE06, relaxed": 4.11}}, "to_add_for_a_free_energy_eV": {"for its O, against 0.2 bar of O₂": {"100 °C": -0.41}, "for its H, against 0.05 bar of H₂": {"100 °C": 0.66, "250 °C": 0.9}, "note": "Those two gases can't be in equilibrium together. In H₂, water sets a far lower potential for O, which wasn't calculated."}}], "level_(+2/0)_from_the_conduction_edge_eV": {"r²SCAN": 0.21, "HSE06": -0.04, "DD-PBE0": -0.59, "HISS": -0.47, "HSE06, relaxed": -0.06}, "that_level_with_the_lower_forms_one_hop_away_eV": {"r²SCAN": -0.21, "HSE06": -0.5, "DD-PBE0": -1.03, "HISS": -0.89, "HSE06, relaxed": -0.52}, "stable_charge_at_the_conduction_edge,_before_any_hop": {"r²SCAN": "+2", "HSE06": "0", "DD-PBE0": "0", "HISS": "0", "HSE06, relaxed": "0"}, "those_methods_agree_on_it": false, "formation_energy_of_this_site's_vacancy_with_no_H,_before_any_settling_elsewhere,_by_charge_eV": {"+2": {"r²SCAN": 5.67, "HSE06": 5.98, "DD-PBE0": 7.17, "HISS": 7.17, "HSE06, relaxed": 6.02}, "0": {"r²SCAN": 3.68, "HSE06": 3.46, "DD-PBE0": 3.52, "HISS": 3.7, "HSE06, relaxed": 3.45}}, "energy_of_filling_it_from_H₂,_for_each_H,_with_electrons_at_the_conduction_edge_eV": {"from charge 0 to 0": {"r²SCAN": 0.73, "HSE06": 0.79, "DD-PBE0": 0.78, "HISS": 0.78, "HSE06, relaxed": 0.79}, "from charge +2 to 0": {"r²SCAN": -0.27, "HSE06": -0.47, "DD-PBE0": -1.05, "HISS": -0.96, "HSE06, relaxed": -0.5}}, "notes": ["In r²SCAN, the other charge is the stable one after that hop."], "note_on_the_runs": "A run of rough relaxations has up to four, with the time of all and the steps of the longest.", "run_times": ["rough r²SCAN relaxations of a search, in our DFT code, 23 runs (174 to 175 atoms): 87 to 962 s each on 4 vCPUs (AMD EPYC, Intel Xeon).", "relaxations with a learned potential, and not DFT, 2 runs (175 atoms): 7 s each on one shared H100.", "r²SCAN relaxation and single point, in our DFT code, 3 runs (174 to 175 atoms): 159 to 545 s each on 8 vCPUs (AMD EPYC, Intel Xeon).", "single points in HSE06, DD-PBE0, HISS, with the search for lower states, in our DFT code, 2 runs (174 to 175 atoms): 45 to 50 s each on one H100.", "HSE06 relaxation and single point, in our DFT code (175 atoms): 517 s on 16 vCPUs (AMD EPYC).", "r²SCAN force constants by finite differences, in our DFT code, 3 runs (174 to 175 atoms): 514 to 1,365 s each on 8 vCPUs (Intel Xeon).", "single points in HSE06, DD-PBE0, HISS, with the search for lower states, in our DFT code (175 atoms): 1,413 s on 16 vCPUs (Intel Xeon).", "HSE06 relaxation and single point, in our DFT code, 2 runs (174 to 175 atoms): 21 to 23 s each on one H100.", "the molecule O₂ in each method, in our DFT code (2 atoms): 44 s on one H200.", "the molecule H₂ in each method, in our DFT code (2 atoms): 41 s on one H200.", "single points in r²SCAN, HSE06, DD-PBE0, HISS, with the search for lower states, in our DFT code (174 atoms): 133 s on one H100.", "single points in HSE06, with the search for lower states, in our DFT code (174 atoms): 40 s on one H100."]}